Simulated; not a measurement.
{"formula": "LaOF", "space_group": "P4/nmm", "property": "electronic permittivity and Born charges", "method": {"name": "HSE06 perturbation theory, with the ions held, on the structure from r²SCAN", "program": "dft", "known_error": "In our tests of HSE06 on 19 crystals without moments, the electronic permittivity was typically 2% from the measured one, and at worst 35% too low."}, "notes": ["The indices and the reflectance, at normal incidence, hold well below the gap and above the vibrations, and the polarisability is by Clausius and Mossotti's relation. A single permittivity is a mean over directions, and the single index and the reflectance follow from the mean electronic permittivity. The principal indices are listed lowest first, and the birefringence is their spread.", "Tensors have x along a and y in the plane of a and b, and a Born tensor is that of the atom at its site's listed position, with a row for each direction of the field.", "The structure's stability wasn't tested in HSE06.", "The remaining notes are on the crystal's structure and ground state.", "The gap in r²SCAN is typically 20 to 30% too narrow, by our tests."], "values": {"electronic_permittivity": 3.2, "refractive_index": 1.79, "principal_refractive_indices": [1.722, 1.82, 1.82], "birefringence": 0.098, "reflectance_below_the_gap": 0.08, "electronic_polarisability_Å3_per_formula_unit": 4.89, "electronic_permittivity_tensor": [[3.31, 0, 0], [0, 3.31, 0], [0, 0, 2.97]], "born_charges_e": [{"site": "La", "mean": 3.92, "tensor": [[4.09, 0, 0], [0, 4.09, 0], [0, 0, 3.56]]}, {"site": "O", "mean": -2.48, "tensor": [[-2.81, 0, 0], [0, -2.81, 0], [0, 0, -1.82]]}, {"site": "F", "mean": -1.44, "tensor": [[-1.29, 0, 0], [0, -1.29, 0], [0, 0, -1.74]]}]}, "structure": {"origin_choice": 2, "cell": {"a": 4.076, "c": 5.825}, "sites": [["La", "2c", 0.25, 0.25, 0.2156], ["O", "2a", 0.75, 0.25, 0], ["F", "2b", 0.75, 0.25, 0.5]], "relaxed_in": "r²SCAN", "starting_structure": "a calculated one from the Materials Project"}, "ground_state": {"method": "r²SCAN", "program": "dft", "energy_above_hull_meV_per_atom": 0, "magnetic_order": "none"}, "run_times": {"this_property": ["HSE06 single point (6 atoms, 36 k-points): 12 s on 16 vCPUs (Intel Xeon).", "HSE06 DFPT permittivity and Born charges with their ground state (6 atoms, 36 k-points, 144-point k-mesh for the field's response in a reduced basis, 18-point k-mesh for the exact exchange in that response): 3.1 min on 16 vCPUs (AMD EPYC).", "Together these used 53 vCPU-minutes."]}}